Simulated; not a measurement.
{"formula": "YScMgCo", "space_group": "P4mm", "property": "magnetic moments under pressure", "method": {"name": "r²SCAN, from cells of slightly less and more volume with the shape and atoms relaxed, at 0 K", "program": "dft", "known_error": "In our tests of r²SCAN on three strongly magnetic metals, the net moment's fall with pressure was within 12% of the measured one in two of them, but three times too small in YFe₂, and in 29 crystals whose d ln m/d ln V was 1 or more, another meta-GGA found no magnetic order in half, and typically differed by a factor of two in the rest."}, "notes": ["The remaining notes are on the crystal's structure and ground state.", "r²SCAN puts the magnetic metals Cr, Fe and Co too low in energy beside many of their compounds, so one that has been made can seem unstable, most of all where that element is among its competing phases.", "r²SCAN can give a metal moments that are too large, or that the real one lacks, and can choose the wrong order."], "values": {"log_moment_slope_with_log_volume": 0.89, "hydrostatic_bulk_modulus_GPa": 56.6}, "structure": {"cell": {"a": 3.327, "c": 7.869}, "sites": [["Y", "1a", 0, 0, 0], ["Sc", "1a", 0, 0, 0.3982], ["Mg", "1b", 0.5, 0.5, 0.6806], ["Co", "1b", 0.5, 0.5, 0.2225]], "relaxed_in": "r²SCAN", "starting_structure": "a calculated one from the Alexandria database"}, "ground_state": {"method": "r²SCAN", "program": "dft", "energy_above_hull_meV_per_atom": 31, "magnetic_order": "ferromagnetic"}, "notes_on_the_results": {"notes": ["With 2% less and more volume (steps of 0.02 in ln V), and the shape and atoms relaxed, in the same magnetic order, the pressure changes by +1.18 and −1.09 GPa, which is a bulk modulus of 56.6 GPa. Each 1% of volume changes a by 0.25% and c by 0.51%.", "The integral of the spin density's size, which is 0.60 μB per atom, changes by −1.83% when squeezed and by +1.75% when stretched, so d ln m/d ln V is 0.89. The net moment changes by −0.004 and +0.003 μB per formula unit."]}, "run_times": {"this_property": ["r²SCAN relaxation in a fixed cell, 5 runs (4 atoms, 2,352 k-points, spin-polarised): from 12 s (1 step) to 68 s (4 steps) on 16 vCPUs, summing to 3.6 min."]}}